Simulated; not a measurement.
{"formula": "LiAcNbN3", "space_group": "C2/c", "property": "electric field gradients and quadrupole couplings", "method": {"name": "r²SCAN", "program": "dft", "known_error": "In our tests on 74 crystals, 83 quadrupole couplings of various elements lay typically 10% from the measured ones, and within 25% four times in five, though small ones can be far off."}, "notes": ["The gradients are for atoms at rest. Vzz is the tensor's principal value of largest size. A coupling is the size of eQVzz/h, for the isotope's tabulated quadrupole moment Q (Stone, IAEA, INDC(NDS)-0833, 2021). A site's number counts its element's sites in the structure's order.", "We haven't compared a gradient at Ac with measurement, so the known error doesn't cover it.", "The values leave out spin–orbit coupling.", "The remaining notes are on the crystal's structure and ground state.", "The gap in r²SCAN is typically 20 to 30% too narrow, by our tests."], "caution": "Some of these results are doubtful; see the notes after them.", "values": {"sites": {"Li": {"Vzz_1e21_V_per_m2": -0.124, "asymmetry": 0.24, "isotope": "7Li", "quadrupole_coupling_size_MHz": 0.12, "highest_NQR_line_MHz": 0.061}, "Ac": {"Vzz_1e21_V_per_m2": -11.1, "asymmetry": 0.32}, "Nb": {"Vzz_1e21_V_per_m2": 4.92, "asymmetry": 0.54, "Vzz_axis": "at 37° to its shortest bond (to N)", "isotope": "93Nb", "quadrupole_coupling_size_MHz": 38.1, "highest_NQR_line_MHz": 6.2}, "N1": {"Vzz_1e21_V_per_m2": -1.25, "asymmetry": 0.91, "isotope": "14N", "quadrupole_coupling_size_MHz": 0.618, "highest_NQR_line_MHz": 0.604}, "N2": {"Vzz_1e21_V_per_m2": 1.58, "asymmetry": 0.33, "isotope": "14N", "quadrupole_coupling_size_MHz": 0.783, "highest_NQR_line_MHz": 0.651}}}, "structure": {"cell": {"a": 5.565, "b": 11.015, "c": 5.58, "beta": 101.43}, "sites": [["Li", "4e", 0, 0.063, 0.25], ["Ac", "4e", 0, 0.7644, 0.25], ["Nb", "4e", 0, 0.4502, 0.25], ["N", "4e", 0, 0.2704, 0.25], ["N", "8f", 0.2294, 0.4504, 0.9877]], "relaxed_in": "r²SCAN", "starting_structure": "a calculated one from the Alexandria database"}, "ground_state": {"method": "r²SCAN", "program": "dft", "energy_above_hull_meV_per_atom": 9, "magnetic_order": "none"}, "notes_on_the_results": {"notes": ["By Löwdin's projections, Nb's d orbitals hold 3.55 electrons, and dxy + dx²−y² − (dxz + dyz)/2 − dz² is −0.05, with z along the axis of Vzz. These counts move charge from anions to cations, so they compare only between sites with like neighbours, and to about 0.03 electron. A positive imbalance makes Vzz more positive, but uneven p orbitals, which aren't counted, often outweigh it.", "Where the asymmetry is near 1, Vzz's sign and axis say little."]}, "run_times": {"this_property": ["r²SCAN single point with electric field gradients (12 atoms, 288 k-points): 38 s on 4 vCPUs (Intel Xeon).", "r²SCAN single point (12 atoms, 288 k-points): 49 s on 4 vCPUs (Intel Xeon).", "Together these used 5.8 vCPU-minutes."]}}